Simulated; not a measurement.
{"formula": "CoPaF6", "space_group": "R-3", "property": "orbital make-up of the electronic states", "method": {"name": "r²SCAN+U (U = 2.3 eV on Co), with Löwdin's projections of the states", "program": "our DFT code", "known_error": "In our tests on eleven compounds of Cr to Ni, VASP's U, which acts on other orbitals than our DFT code's, gave the d states 1 to 9 points more of the valence edge, in one made the lowest empty state another band's, and moved the d states' centre up by up to 0.4 eV and the anion's p down by up to 0.6 in the five where those were compared, while another choice of orbitals often changes a share by 10 to 60% of itself."}, "notes": ["Our DFT code projects the states on free atoms' orbitals, made orthogonal by Löwdin's method, and our own script averages over energy, so counts and shares are approximate.", "A shell's centre is the mean energy of the middle 80% of its filled states, over all its element's atoms, and its marks are the means around their 10% and 90% points. Its count includes its share of the bonds, so a formally empty shell has one too.", "What a shell has below the lowest energy that is counted, as in the 2s bands of N, O and F, is left out, so its count can be short.", "Energies are from the valence-band top, and states are counted down to −12 eV. A shell may have gaps between its marks, so its centre is a mean and needn't be a level. Weight in a distant band can pull a mark far out, and the centre too.", "The U lowers the filled states of the shell that it acts on and raises the empty ones, so these figures depend on its size.", "In reality the 5f states of Pa are much changed by spin–orbit coupling and by correlation, which are left out, so their figures are only a rough guide.", "The shares of the highest filled and the lowest empty state are means over any states that are degenerate with them. Those within 0.3 eV can differ, since a flatter band nearby can outweigh that state.", "The rest of the states lies in shells that aren't named, such as most elements' outer s, or in no orbital, as between the atoms. Most metals' empty p shells aren't projected on, so their neighbours' counts and shares take in part of that weight.", "The d shell of Pa is wide enough to take in part of the neighbours' states, so its weight in the filled states can be too high.", "The remaining notes are on the crystal's structure and ground state.", "Few compounds of Pa have been made, so a missing competing phase is likelier than usual.", "A partly filled 5f shell has several states in r²SCAN, and a calculation can end in one that is up to 0.1 eV per atom above the lowest, with another gap and another ranking of the magnetic orders.", "r²SCAN puts the filled 5f levels of protactinium too high and the empty ones too low, so the real gap may be much wider than r²SCAN's, as it was by 1.5 to 2 eV in our tests of three dioxides.", "With spin–orbit coupling a gap in r²SCAN+U is usually too narrow, so it needn't be nearer the real one than the gap without.", "r²SCAN+U can choose the wrong magnetic order, or give one to a crystal that really has none."], "caution": "The crystal's structure or ground state is in some doubt; see the notes after the results.", "values": {"filled_shells": {"Co 3d": {"electrons_per_atom": 7.1, "centre_eV": -4.88, "lower_mark_eV": -8.1, "upper_mark_eV": -2.9}, "Pa 6d": {"electrons_per_atom": 1.1, "centre_eV": -7.35, "lower_mark_eV": -8.5, "upper_mark_eV": -6.0}, "Pa 5f": {"electrons_per_atom": 1.7, "centre_eV": -2.43, "lower_mark_eV": -7.2, "upper_mark_eV": 0.0}, "F 2p": {"electrons_per_atom": 5.5, "centre_eV": -6.68, "lower_mark_eV": -8.1, "upper_mark_eV": -5.6}}, "shares_within_0.3_eV_of_the_valence_band_top_percent": {"Pa 5f": 100}, "shares_within_0.3_eV_of_the_conduction_band_bottom_percent": {"Co 3d": 93, "Pa 5f": 4, "F 2p": 2, "Pa 6d": 1, "the rest": 1}, "shares_of_the_highest_filled_state_percent": {"Pa 5f": 100}, "shares_of_the_lowest_empty_state_percent": {"Co 3d": 89, "Pa 5f": 9, "F 2p": 1, "the rest": 1}, "other_spins_edge_below_the_valence_band_top_eV": 2.85, "other_spins_edge_above_the_conduction_band_bottom_eV": 0.57, "top_and_bottom_have_opposite_spins": true}, "structure": {"cell": {"a": 5.53, "c": 14.674}, "sites": [["Co", "3a", 0, 0, 0], ["Pa", "3b", 0, 0, 0.5], ["F", "18f", 0.0157, 0.3867, 0.7465]], "relaxed_in": "r²SCAN+U (U = 2.3 eV on Co)", "starting_structure": "a calculated one from the Alexandria database"}, "ground_state": {"method": "r²SCAN+U", "program": "our DFT code", "energy_above_hull_meV_per_atom": 77, "magnetic_order": "ferromagnetic"}, "notes_on_the_results": {"notes": ["The remaining notes are on the crystal's structure and ground state.", "The crystal's relaxation began in space group P-1 with 8 atoms in the primitive cell, and ended within 0.03 Å of the higher symmetry of space group R-3.", "The lowest calculated mixture of competing phases rests on the fitted energy of Co, with which that metal's compounds are usually off by 0.1 eV for each of its atoms, and seldom by over 0.3. Alloys and other metal-rich compounds of Co are left out in r²SCAN+U, and one of them might lower the mixture.", "The ground state's moments on protactinium are the spins alone, without the orbital moments that spin–orbit coupling brings. The real moments on protactinium, and their order, may be quite different, or they may vanish.", "The electrons with a U may settle in several states, and this is the lowest that a search found in this cell."]}, "run_times": {"this_property": ["Our DFT code, r²SCAN+U single point with density of states (8 atoms, 180 k-points, 2,016-point k-mesh for the density of states, spin-polarised): 45 s on 16 vCPUs (AMD EPYC)."]}}